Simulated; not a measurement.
{"formula": "C19H20O", "space_group": "Cmc2_1", "property": "effective masses", "method": {"name": "r²SCAN+rVV10 without spin–orbit coupling or phonons, as the bare bands' conductivity masses, averaged over each edge's carriers at 300 K", "program": "The DFT code and BoltzTraP2 26.3.1"}, "notes": ["A carrier's mass is the harmonic mean over directions.", "The distance to the next band is the least at one k-point, among the states within 0.1 eV of the edge.", "A density-of-states mass gives the effective density of states at 300 K, and can lie under the conductivity mass where a band isn't parabolic.", "Values are capped at 50 mₑ. A heavier mass is only rough, and the interpolation's noise can make it far too light.", "Coordinates of k are in the reciprocal axes of the conventional cell.", "The remaining notes are on the crystal's structure and ground state.", "In a crystal of molecules, the gap in r²SCAN+rVV10 was typically 35 to 45% narrower than by G₀W₀ in our tests."], "structure": {"cell": {"a": 13.526, "b": 14.812, "c": 7.113}, "sites": [["C", "4a", 0, 0.1376, 0], ["C", "4a", 0, 0.1933, 0.1802], ["C", "4a", 0, 0.1878, 0.8101], ["C", "4a", 0, 0.2919, 0.7933], ["C", "4a", 0, 0.3194, 0.5855], ["C", "8b", 0.0538, 0.394, 0.0352], ["C", "8b", 0.087, 0.3336, 0.8963], ["C", "8b", 0.092, 0.0769, 1.0014], ["C", "8b", 0.1211, 0.4402, 0.1473], ["C", "8b", 0.1871, 0.3198, 0.8663], ["C", "8b", 0.2215, 0.4259, 0.1174], ["C", "8b", 0.2546, 0.3668, 0.9782], ["H", "4a", 0, 0.147, 0.2999], ["H", "4a", 0, 0.3929, 0.5741], ["H", "8b", 0.0654, 0.2358, 0.1929], ["H", "8b", 0.0653, 0.2931, 0.5145], ["H", "8b", 0.0926, 0.0324, 0.8796], ["H", "8b", 0.0897, 0.0349, 0.127], ["H", "8b", 0.0968, 0.4861, 0.2567], ["H", "8b", 0.1603, 0.1164, 1.0032], ["H", "8b", 0.1666, 0.1427, 0.4582], ["H", "8b", 0.2129, 0.2733, 0.7588], ["H", "8b", 0.2255, 0.0387, 0.704], ["O", "4a", 0, 0.1428, 0.6672]], "relaxed_in": "r²SCAN+rVV10", "starting_structure": "a measured one from the Crystallography Open Database"}, "values": {"electron_mass_mₑ": 15, "electron_masses_by_direction_mₑ": {"along c": 5.1, "along a": "over 50", "along b": "over 50"}, "electron_density_of_states_mass_mₑ": 17, "effective_density_of_conduction_states_at_300_K_per_cm3": 1.7e+21, "conduction_bottom_at": "near k = (0, 0.74, 0.45)", "distance_to_the_next_conduction_band_eV": 0.0, "hole_mass_mₑ": "over 50", "hole_masses_by_direction_mₑ": {"along c": 30, "along a": "over 50", "along b": "over 50"}, "hole_density_of_states_mass_mₑ": 27, "effective_density_of_valence_states_at_300_K_per_cm3": 3.5e+21, "valence_top_at": "near k = (0.59, 0, 0.4)", "distance_to_the_next_valence_band_eV": 0.0}, "ground_state": {"method": "r²SCAN+rVV10", "program": "dft", "energy_above_hull_meV_per_atom": 128, "magnetic_order": "none"}, "notes_on_the_results": {"notes": ["The conduction band comes within 0.02 eV of its bottom at a point near k = (0, 0.11, 0.46) too.", "Electrons, whose edge lies at a point near k = (0, 0.74, 0.45): 5.06 mₑ along c, 440 along a and 710 along b, with a harmonic mean of 14.9. Their band comes within 0.02 eV of that edge at a point near k = (0, 0.11, 0.46), where the gap counts as direct. Their density-of-states mass, with all bands and valleys, is 16.8 mₑ. At the edge's own wavevector, the next band lies 0.01 eV higher. Among the states within 0.1 eV of the edge, that vertical distance falls to zero.", "The valence band comes within 0.02 eV of its top at a point near k = (0, 0.11, 0.46) too.", "Holes, whose edge lies at a point near k = (0.59, 0, 0.4): 30.5 mₑ along c, 64 along a and 90 along b, with a harmonic mean of 50. Their band comes within 0.02 eV of that edge at a point near k = (0, 0.11, 0.46), where the gap counts as direct. Their density-of-states mass, with all bands and valleys, is 26.7 mₑ. At the edge's own wavevector, the next band lies 0.01 eV lower. Among the states within 0.1 eV of the edge, that vertical distance falls to zero.", "The remaining notes are on the crystal's structure and ground state.", "Its volume ends 7% smaller than in the measured structure from which it began. The calculation leaves out thermal and zero-point expansion."], "on_the_method": {"known_error": "We have no test on crystals of molecules or on bands as narrow as its electrons' and holes', whose masses depend strongly on the functional, and whose real carriers often hop as small polarons."}}, "run_times": {"this_property": ["r²SCAN+rVV10 single point with band energies, 6 runs (80 atoms, 16 k-points): from 16 s (bands at 2 k-points) to 4.7 min (bands at 320 k-points) on 16 vCPUs (Intel Xeon), summing to 10 min.", "BoltzTraP2, band interpolation and Boltzmann transport (80 atoms, 10 bands, 170 irreducible k-points): 4 s on 4 vCPUs (AMD EPYC).", "Together these used 2.7 vCPU-hours."]}}